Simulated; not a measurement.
{"material": "amorphous Ni₅₀B₃₃W₁₇", "nominal_atomic_percent": {"B": 33.0, "Ni": 50.0, "W": 17.0}, "how_its_cells_were_made": "The learned potential PET-MAD-S 1.6 cooled 6 melts of about 100 atoms (starting temperature 3700 to 4000 K) at 100 to 110 K/ps, with its pressure corrected to DFT's, to 45% of their starting temperature, and then to 300 K in a few ps. VASP, in r²SCAN at one k-point, without spin, then relaxed each glass's atoms and volume at 0 K. So fast a quench leaves more disorder than a real glass has, and the composition may really crystallise or unmix.", "cell": "Number 3 of 6. One cell's values scatter about the glass's.", "atoms_in_the_cell": {"B": 32, "Ni": 49, "W": 17}, "structure": {"method": "A learned potential's quench, relaxed in r²SCAN by VASP.", "cubic_cell_side_angstrom": 9.902, "positions_angstrom": {"B": [[8.44, 9.48, 4.26], [5.18, 6.06, 0.77], [7.6, 1.79, 7.79], [5.91, 3.09, 1.96], [3.42, 1.76, 6.47], [5.45, 9.37, 9.12], [1.84, 4.09, 5.43], [2.96, 4.41, 8.76], [3.21, 1.64, 0.78], [9.58, 6.63, 5.79], [4.59, 7.11, 3.87], [6.22, 4.59, 0.85], [8.86, 2.56, 6.69], [1.63, 6.38, 2.92], [5.51, 7.23, 2.15], [6.38, 3.97, 5.34], [3.63, 3.53, 3.48], [2.77, 7.96, 9.4], [9.41, 9.22, 9.62], [3.44, 7.32, 5.48], [8.2, 5.69, 3.31], [6.93, 5.84, 7.49], [8.47, 8.54, 8.25], [3.63, 0.07, 4.06], [8.59, 2.11, 0.93], [1.24, 1.28, 3.1], [0.75, 9.58, 2.52], [0.89, 9.74, 6.49], [0.76, 6.34, 7.2], [9.36, 4.19, 3.15], [6.01, 1.18, 8.63], [6.91, 9.34, 5.49]], "Ni": [[2.31, 2.67, 2.18], [4.93, 1.14, 5.13], [4.59, 0.33, 7.39], [0.1, 4.49, 6.66], [2.12, 3.26, 7.23], [6.95, 9.72, 7.5], [1.86, 1.01, 7.81], [1.41, 7.59, 5.73], [0.91, 3.18, 3.92], [6.49, 2.63, 3.9], [8.99, 8.62, 6.05], [0.57, 1.88, 5.92], [4.75, 8.97, 2.83], [5.0, 8.63, 5.27], [7.18, 6.3, 1.59], [3.62, 6.49, 2.18], [0.65, 9.81, 4.52], [7.75, 3.89, 2.04], [9.37, 0.5, 7.75], [7.87, 1.2, 5.59], [8.47, 3.47, 4.87], [7.88, 5.76, 5.31], [4.54, 1.78, 2.77], [5.09, 0.86, 0.56], [6.95, 1.46, 1.75], [8.78, 6.63, 7.63], [0.5, 5.42, 4.37], [4.14, 3.6, 5.53], [1.91, 4.98, 1.54], [8.78, 9.19, 1.74], [9.58, 5.77, 1.82], [3.31, 6.13, 9.69], [4.41, 8.16, 0.56], [6.6, 2.85, 9.61], [6.85, 7.63, 6.57], [0.12, 3.39, 1.41], [2.72, 0.18, 2.16], [7.52, 4.0, 7.13], [6.67, 0.22, 3.66], [9.06, 7.32, 0.05], [2.58, 8.12, 3.73], [2.97, 5.38, 4.23], [6.58, 8.86, 1.27], [3.02, 0.01, 9.51], [1.87, 2.97, 9.68], [5.86, 2.42, 6.9], [2.82, 9.57, 5.89], [7.85, 0.62, 9.62], [2.73, 1.81, 4.53]], "W": [[4.26, 7.85, 7.77], [0.79, 5.33, 9.18], [1.02, 8.28, 8.24], [5.65, 5.01, 3.37], [4.03, 2.39, 8.64], [8.96, 1.57, 3.18], [2.81, 5.67, 6.94], [5.19, 4.9, 8.49], [8.06, 5.01, 9.46], [6.58, 7.41, 9.11], [1.38, 7.82, 1.21], [5.25, 6.0, 5.78], [6.97, 7.66, 3.84], [0.64, 0.88, 0.59], [9.66, 7.64, 3.59], [4.11, 3.9, 0.99], [9.37, 2.88, 8.82]]}}, "density": {"method": "The volume that VASP's r²SCAN gave after the learned potential's quench.", "known_error": "Against 31 measured amorphous metals it was 3% high on average, and its root-mean-square error in a change was 9%.", "g_per_cm3": 10.9}, "resistivity": {"method": "Calculated by the Kubo–Greenwood formula, in r²SCAN without spin, by our plane-wave PAW DFT code, at 500 eV on a shifted 3×3×3 mesh. The formula's delta function is broadened to a half-width of 0.1 eV at 1/e of its height. The conductivity is averaged over the axes. The structure is VASP's relaxed one, with no thermal motion, so the temperature enters only by the Fermi function. Spin–orbit coupling, localisation beyond the cell, and a real sample's impurities, voids and surfaces are left out.", "known_error": "It narrowly missed our bar on 93 measured amorphous metals with under 40% of Mn, Fe and Co. It was about 10% low on average, and the root-mean-square error of the logarithm was 26% (32% among films), against 53% for one constant. By a split made afterwards, the 71 that are based on transition metals give 21% against 28%, with 83% of clearly different pairs in the right order, where our bar is 85%. All ten that measure over 300 µΩ cm came out at 0.4 to 0.7 of that. Only one of the 93 held nitrogen, and none was a boride or phosphide of an early transition metal.", "cautions": ["Some of these results are doubtful; see the notes after them."], "at_300_k_microohm_cm": 179.0, "at_other_broadenings_microohm_cm": {"0.05 eV": 183.0, "0.2 eV": 171.0, "0.4 eV": 159.0}, "notes_on_the_results": {"cautions": ["In this cell, the program found no broadening at which the conductivity is level at 300 K.", "Among the checked alloys that were calculated at 100 to 200 µΩ cm, one constant did as well as this method (22%), so a small difference from another such alloy may not be real."]}}, "density_of_states": {"method": "Our sums over the same levels, in r²SCAN without spin, by our plane-wave PAW DFT code, each broadened by exp(−x²/s²) with s = 0.15 eV, and counting both spins.", "known_error": "It wasn't checked against measurements. A measured Sommerfeld coefficient is larger than the bare one, by the electrons' coupling to vibrations and spins.", "at_the_fermi_level_per_ev_and_atom": 0.53}, "run_times": ["r²SCAN ground state and Kubo–Greenwood sums in our DFT code (98 atoms): 110 s on 16 vCPUs (AMD EPYC)."]}